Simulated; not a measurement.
{"formula": "Na2CaCuBr5", "space_group": "Cmc2_1", "property": "Bader charges", "method": {"name": "r²SCAN+rVV10, with Bader's analysis of the density", "program": "our DFT code", "known_error": "In our tests on over 100 crystals, our DFT code's and VASP's mean charges of an element differed by 0.01 e in the median, and by about 0.3 e at most, in perchlorates, where our DFT code's match a calculation with all the electrons."}, "notes": ["Sites are numbered by element in the order of the structure's list, and are given only where an element's atoms differ by 0.05 e or more.", "A Bader charge is not an oxidation state: in a salt it's usually smaller, and in an alloy it also counts how the atoms share the space.", "Our own script averages the atoms' charges, and gives any maximum of the density on a bond between two like atoms of a non-metal or metalloid to those atoms.", "The remaining notes are on the crystal's structure and ground state.", "r²SCAN binds monovalent Cu in halides too weakly against divalent Cu and the metal, by 0.3 to 0.5 eV for each Cu atom in our tests against measurement. So it makes the real CuCl, CuBr and CuI unstable, and halides with less Cu too stable.", "r²SCAN+rVV10 puts Cu's and Ag's filled d levels too high, so such a compound's gap is typically 1 to 2 eV too narrow, and can close."], "values": {"mean_charges_e": {"Na": 0.89, "Ca": 1.54, "Cu": 0.49, "Br": -0.76}, "charges_of_unlike_sites_e": {"Br1": -0.66, "Br2": -0.75, "Br3": -0.81, "Br4": -0.85, "Br5": -0.76}, "mean_basin_volumes_Å3": {"Na": 10.7, "Ca": 13.3, "Cu": 15.0, "Br": 37.9}}, "structure": {"cell": {"a": 4.077, "b": 18.176, "c": 12.904}, "sites": [["Na", "4a", 0, 0.0955, 0], ["Na", "4a", 0, 0.1117, 0.3303], ["Ca", "4a", 0, 0.1993, 0.6403], ["Cu", "4a", 0, 0.4367, 0.2417], ["Br", "4a", 0, 0.041, 0.6433], ["Br", "4a", 0, 0.3059, 0.2978], ["Br", "4a", 0, 0.2974, 0.9853], ["Br", "4a", 0, 0.357, 0.6573], ["Br", "4a", 0, 0.5022, 0.4037]], "relaxed_in": "r²SCAN+rVV10", "starting_structure": "a calculated one from the Alexandria database"}, "ground_state": {"method": "r²SCAN+rVV10", "program": "our DFT code", "energy_above_hull_meV_per_atom": 39, "magnetic_order": "none"}, "run_times": {"this_property": ["Our DFT code, r²SCAN+rVV10 single point with Bader charges (18 atoms, 80 k-points): 30 s on 16 vCPUs (Intel Xeon)."]}}